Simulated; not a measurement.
{"formula": "SmAuAl", "space_group": "Pnma", "property": "surface energy and work function", "of": {"face": "(0 0 1)", "termination": "Al, with Au at 0.11 Å beneath it as cut"}, "method": {"name": "r²SCAN on a slab", "program": "our DFT code", "known_error": "In our r²SCAN tests, work functions were 0.2 eV too low on average and up to 0.7 (37 faces of 16 crystals), and five elements' mean surface energies within 21% of measurement; compounds' are untested."}, "notes": ["The surface stress is rough: in our test on one face of a metal, it went from 0.8 to 1.9 N/m with the mesh and the thickness.", "The slab is bare and stoichiometric. A learned potential (PET-OMat) chose its cut and starting positions, from which r²SCAN relaxed it. A reconstruction may have been missed, and no other thickness was tried.", "The values leave out spin–orbit coupling.", "The remaining notes are on the crystal's structure and ground state.", "Sm is calculated as trivalent, with its 4f electrons held in the core, so their moment and levels are left out. Its PAW file is pslibrary's, regenerated with an added f projector that was set by agreement with VASP.", "The ground state's values with spin–orbit coupling are our DFT code's without it, plus the changes that VASP finds in r²SCAN, since our DFT code can't add it with our PAW files that hold 4f electrons in the core."], "caution": "The crystal's structure or ground state is in some doubt; see the notes after the results.", "values": {"surface_energy_J_per_m2": 1.49, "work_function_eV": 4.13, "tensile_surface_stress_averaged_over_directions_N_per_m": 1.4, "outer_atoms_move_out_from_slab_middle_A": {"Al": -0.04}}, "structure": {"cell": {"a": 7.373, "b": 4.51, "c": 7.782}, "sites": [["Sm", "4c", 0.0082, 0.25, 0.1967], ["Au", "4c", 0.2924, 0.25, 0.9067], ["Al", "4c", 0.1728, 0.25, 0.5793]], "relaxed_in": "r²SCAN", "starting_structure": "a calculated one from the Materials Project", "slab": {"atoms": 24, "thickness_A": 15.6, "surface_cell": {"a": 4.51, "b": 7.37, "gamma": 90.0}}}, "ground_state": {"method": "r²SCAN", "program": "our DFT code", "energy_above_hull_meV_per_atom": 0, "magnetic_order_without_4f_moments": "none"}, "notes_on_the_results": {"notes": ["The cut breaks 12.0 Au–Al (2.64 Å), 12.0 Sm–Al (3.21 to 3.28 Å), 12.0 Sm–Au (3.08 to 3.47 Å) and 6.0 Sm–Sm (3.80 Å) bonds per nm², for the two new faces together.", "Another cut of this face gives 1.45 J/m².", "The remaining notes are on the crystal's structure and ground state.", "Learned potentials relaxed some other structures of this formula and put them higher, and DFT didn't calculate them, so one may still be lower."]}, "run_times": {"this_property": ["The learned potential PET-OMat, first guess at the structure, which DFT may not use (12 atoms): 8 s on 4 vCPUs (Intel Xeon).", "The learned potential PET-OMat, screening and relaxations of candidate slabs, 3 runs (at most 112 atoms): from 48 s (1 face) to 4.6 min (14 faces) on 16 vCPUs (AMD EPYC), summing to 6.3 min.", "Our DFT code, r²SCAN relaxation in a fixed cell (24 atoms, 32 k-points, cell with vacuum, 5 steps): 79 s on 4 vCPUs (Intel Xeon 6975P-C).", "Our DFT code, r²SCAN relaxation in a fixed cell, 3 runs (24 atoms, 40 k-points, cell with vacuum): from 24 s (4 steps) to 36 s (6 steps) on 16 vCPUs (AMD EPYC), summing to 93 s.", "Our DFT code, r²SCAN single point, 2 runs: 61 s (12 atoms, 936 k-points) and 1.8 min (24 atoms, 72 k-points, cell with vacuum) on 4 vCPUs.", "Our DFT code, r²SCAN single point, 5 runs: from 16 s (12 atoms, 756 k-points) to 38 s (24 atoms, 96 k-points, cell with vacuum) on 16 vCPUs (AMD EPYC), summing to 2.2 min.", "Together these used 3.0 vCPU-hours.", "These runs were for 4 cuts of its faces together."]}}